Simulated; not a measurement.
{"formula": "Ag2CuPS4", "space_group": "I-4", "property": "second-order optical susceptibility", "method": {"name": "r²SCAN perturbation theory to third order, for the electrons at low frequency with the ions held", "program": "The DFT code, with our own scripts for the figures over directions", "known_error": "In our tests on 17 crystals with gaps over 1.5 eV in r²SCAN, a main entry was typically 15% from the one measured with infrared light and at worst 3 times it, in NaNO₂, and small entries were far rougher."}, "notes": ["The response has local fields but no excitons, and keeps r²SCAN's own gap, which is about 1.6 eV on its k-mesh, though a mesh can miss the band edges.", "d is half of χ⁽²⁾, in Voigt's notation with x, y and z along a, b and c. Symmetry, and Kleinman's at low frequency, gives the entries that aren't listed, and all change sign in the inverted crystal.", "A powder's d is Kurtz and Perry's root mean square over orientations, which ignores phase matching. The largest d is a size, without its sign.", "Copper's filled 3d levels lie too high in r²SCAN, which often makes the gap far too narrow, so the electrons' response may be several times too large.", "The remaining notes are on the crystal's structure and ground state.", "r²SCAN puts Cu's and Ag's filled d levels too high, so such a compound's gap is typically 0.6 to 1.1 eV too narrow, and can close."], "values": {"powder_d_pm_per_V": 25.5, "largest_d_with_pump_and_harmonic_polarised_alike_pm_per_V": 34.9, "light_polarised_for_that_d": "at θ = 55° from z and φ = 18° from x", "d_pm_per_V": {"d31": 24.3, "d14": 17.9}, "refractive_indices_for_light_polarised": {"across c": 2.721, "along c": 2.687}, "miller_ratio_pm_per_V": 0.1}, "structure": {"cell": {"a": 5.645, "c": 10.004}, "sites": [["Ag", "2a", 0, 0, 0], ["Ag", "2c", 0, 0.5, 0.25], ["Cu", "2b", 0, 0, 0.5], ["P", "2d", 0, 0.5, 0.75], ["S", "8g", 0.1927, 0.27, 0.6307]], "relaxed_in": "r²SCAN", "starting_structure": "a calculated one from the Alexandria database"}, "ground_state": {"method": "r²SCAN", "program": "dft", "energy_above_hull_meV_per_atom": 6, "magnetic_order": "none"}, "notes_on_the_results": {"notes": ["Miller's ratio is the powder's d over the cube of the mean linear susceptibility. The run bounds its own numerical error at 0.01 pm/V in an entry of d."]}, "run_times": {"this_property": ["r²SCAN DFPT Raman tensors and χ⁽²⁾ with their ground state (8 atoms, 4×4×4 k-mesh, 7×7×7 k-mesh for the density and further k-points of its own for the field's response): 3.5 min on 16 vCPUs (AMD EPYC)."]}}